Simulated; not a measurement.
{"formula": "PaOBrCl", "space_group": "R3m", "property": "orbital make-up of the electronic states", "method": {"name": "r²SCAN+rVV10, with Löwdin's projections of the states", "program": "our DFT code", "known_error": "In our tests on 61 crystals, our DFT code and VASP agreed within 0.05 eV on a centre and 1 point on a share nine times in ten, but another choice of orbitals often changes a share by 10 to 60% of itself, and typically moves a centre by 0.1 eV, or by 0.3 for an early metal's d and 0.7 for a metal's p."}, "notes": ["Our DFT code projects the states on free atoms' orbitals, made orthogonal by Löwdin's method, and our own script averages over energy, so counts and shares are approximate.", "A shell's centre is the mean energy of the middle 80% of its filled states, over all its element's atoms, and its marks are the means around their 10% and 90% points. Its count includes its share of the bonds, so a formally empty shell has one too.", "What a shell has below the lowest energy that is counted, as in the 2s bands of N, O and F, is left out, so its count can be short.", "Energies are from the Fermi level, and states are counted down to −12 eV. A shell may have gaps between its marks, so its centre is a mean and needn't be a level. Weight in a distant band can pull a mark far out, and the centre too.", "In reality the 5f states of Pa are much changed by spin–orbit coupling and by correlation, which are left out, so their figures are only a rough guide.", "Densities of states are of both spins, and are converged to about 5%, except beside narrow peaks and in dips. Those at the Fermi level are averaged over about 0.1 eV, so beside a steep edge they take in its tail.", "Most metals' empty p shells aren't projected on, so their neighbours' counts and shares take in part of that weight.", "The d shell of Pa is wide enough to take in part of the neighbours' states, so its weight in the filled states and at the Fermi level can be too high.", "These states are calculated without spin–orbit coupling, which would split Br 4p.", "The remaining notes are on the crystal's structure and ground state.", "Few compounds of Pa have been made, so a missing competing phase is likelier than usual.", "A partly filled 5f shell has several states in r²SCAN, and a calculation can end in one that is up to 0.1 eV per atom above the lowest, with another gap and another ranking of the magnetic orders.", "r²SCAN+rVV10 can give a metal moments that are too large, or that the real one lacks, and can choose the wrong order."], "caution": "The crystal's structure or ground state is in some doubt; see the notes after the results.", "structure": {"cell": {"a": 3.822, "c": 21.414}, "sites": [["Pa", "3a", 0, 0, 0], ["O", "3a", 0, 0, 0.3335], ["Br", "3a", 0, 0, 0.5664], ["Cl", "3a", 0, 0, 0.7586]], "relaxed_in": "r²SCAN+rVV10", "starting_structure": "a calculated one from the Alexandria database"}, "values": {"filled_shells": {"Pa 6d": {"electrons_per_atom": 1.6, "centre_eV": -5.82, "lower_mark_eV": -7.3, "upper_mark_eV": -2.8}, "Pa 5f": {"electrons_per_atom": 1.7, "centre_eV": -2.61, "lower_mark_eV": -6.3, "upper_mark_eV": -0.3}, "O 2p": {"electrons_per_atom": 4.5, "centre_eV": -5.93, "lower_mark_eV": -7.2, "upper_mark_eV": -3.8}, "Br 4p": {"electrons_per_atom": 5.2, "centre_eV": -4.06, "lower_mark_eV": -5.5, "upper_mark_eV": -3.2}, "Cl 3p": {"electrons_per_atom": 5.3, "centre_eV": -4.72, "lower_mark_eV": -6.0, "upper_mark_eV": -3.7}}, "states_at_the_fermi_level_per_eV_per_atom": 0.065, "mean_states_per_eV_per_atom_in_ranges_from_the_fermi_level": {"−1.5 to 0 eV": 0.17, "−0.3 to 0 eV": 0.13, "0 to 0.3 eV": 0.49, "0 to 1.5 eV": 1.88}, "shares_at_the_fermi_level_percent": {"Pa 5f": 91, "Pa 6d": 5, "Br 4p": 1, "Cl 3p": 1, "O 2p": 1}, "states_at_the_fermi_level_per_eV_per_atom_of_its_element": {"Pa 6d": 0.013, "Pa 5f": 0.24, "O 2p": 0.003, "Br 4p": 0.003, "Cl 3p": 0.003}}, "ground_state": {"method": "r²SCAN+rVV10", "program": "our DFT code", "energy_above_hull_meV_per_atom": 14, "magnetic_order": "ferromagnetic", "kind_of_order_is_decided_in_this_method": false}, "notes_on_the_results": {"notes": ["Within 1.5 eV of the Fermi level the density of states, per eV and atom and averaged over about 0.1 eV, is highest (3.54) at +0.70 eV. It stays above half of that from +0.58 to +1.33 eV. Unaveraged, it is under 0.002, as in a gap or a very light band, from about −2.73 to −0.62 eV.", "The remaining notes are on the crystal's structure and ground state.", "The ground state's moments on protactinium are the spins alone, without the orbital moments that spin–orbit coupling brings. The real moments on protactinium, and their order, may be quite different, or they may vanish.", "The magnetic order is undecided, since the lowest states are too close to rank with confidence.", "r²SCAN puts the filled 5f levels of protactinium too high and the empty ones too low, which can close a gap, and then makes its magnetic order unreliable. Such salts are usually insulators, so the real crystal may well have a gap.", "Spin–orbit coupling takes the ground state's density of states at the Fermi level from 0.07 to 0.15 per eV per atom."]}, "run_times": {"this_property": ["Our DFT code, r²SCAN+rVV10 single point with density of states (4 atoms, 9×9×9 k-mesh, 20×20×20 k-mesh for the density of states, spin-polarised): 50 s on 16 vCPUs (Intel Xeon)."]}}